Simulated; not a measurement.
{"formula": "Rh2Sb", "space_group": "Pnma", "property": "plasma frequency and Fermi velocity", "method": {"name": "r²SCAN", "program": "The DFT code and BoltzTraP2 26.3.1", "known_error": "In our tests on 28 metals, its plasma frequencies missed the measured ones by 13% in the median and were mostly too high, most of all in the magnets Fe and FeSn, at 1.7 and 2.6 times the measured."}, "notes": ["BoltzTraP2 interpolated the bands from 1248 irreducible k-points. The sums over the Fermi surface are at 300 K, without spin–orbit coupling. The plasma frequency is Drude's, unscreened. All electrons are taken to have one mean free path λ, which isn't calculated. Correlations that make electrons heavier are left out."], "structure": {"cell": {"a": 5.803, "b": 4.171, "c": 7.971}, "sites": [["Rh", "4c", 0.04, 0.25, 0.1987], ["Rh", "4c", 0.1583, 0.25, 0.5691], ["Sb", "4c", 0.2171, 0.25, 0.8917]], "relaxed_in": "r²SCAN", "starting_structure": "a measured one from the Crystallography Open Database"}, "values": {"plasma_frequency_eV": 2.45, "rms_fermi_velocity_1e5_m_per_s": 2.49, "resistivity_times_mean_free_path_1e-16_ohm_m2": 21.7, "lowest_plasma_frequency_eV": 2.12, "highest_plasma_frequency_eV": 2.74, "resistivity_times_mean_free_path_along_best_axis_1e-16_ohm_m2": 18.0, "resistivity_times_mean_free_path_along_worst_axis_1e-16_ohm_m2": 27.9}, "ground_state": {"method": "r²SCAN", "program": "dft", "energy_above_hull_meV_per_atom": 4, "magnetic_order": "none"}, "notes_on_the_results": {"notes": ["The plasma frequency is 2.74 eV along c, 2.44 along b and 2.12 along a, with a root mean square of 2.45. On their own k-mesh, these sums have 0.60 states per eV and atom at the Fermi level.", "The resistivity times λ is 18.0 × 10⁻¹⁶ Ω m² along c, 21.4 along b and 27.9 along a, with a harmonic mean of 21.7."]}, "run_times": {"this_property": ["r²SCAN single point with band energies, 8 runs (12 atoms, 240 k-points): from 11 s (bands at 84 k-points) to 24 s (bands at 624 k-points) on 16 vCPUs (AMD EPYC), summing to 2.4 min.", "BoltzTraP2, band interpolation and Boltzmann transport, 4 runs (12 atoms, 8 bands): from 2 s (84 irreducible k-points) to 7 s (1,248 irreducible k-points) on 4 vCPUs (Intel Xeon), summing to 15 s.", "Together these used 39 vCPU-minutes."]}}